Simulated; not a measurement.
{"step": "SiH2I2* → SiHI2* + H*", "covered_by": "CO*, 12 in the cell, or 9.6 a nm²", "face": "tetragonal WSi₂(112)", "about": "Part of a network of reactions for the thermal atomic layer deposition of WSi2 on itself. The slab was cut from the crystal at rev-vdW-DF2's lattice (a = 3.226, c = 7.858 Å), and is 8.4 Å thick, with its lowest 57% of atoms held and Si outermost. In rev-vdW-DF2 it had the lowest surface energy of 19 endings of 9 low-index faces that aren't polar, each in its smallest cell, at chemical potentials midway between those of the film's equilibria with its two neighbouring solids. In rev-vdW-DF2's tests of this slab with Cl, CO and an adatom, a finer k-mesh than the energies' moved an energy of adsorption by up to 0.005 eV (0.3%), a wider cell (where the site was the same) by 0.04 eV (2.4%), and more held layers by 0.09 eV (5.5%), where the percentages are of those energies' mean size. Its outer atoms shift off their symmetric places, in patterns that lie within 0.02 eV a cell of one another. The film is taken to be this form of the crystal, though it may grow in another, or be amorphous.", "method": "Plane-wave PAW DFT in our DFT code. rev-vdW-DF2 made the structures and vibrations, from starts that learned potentials proposed, and r²SCAN+rVV10, optB88-vdW and RPBE are single points on those structures. optB88-vdW is close kin to rev-vdW-DF2, so their agreement shows little. RPBE has no dispersion, so it binds large fragments too weakly, to the slab and to each other. A star marks what is adsorbed. Energies are electronic, with no zero-point energy unless they say so. PET-MAD ran with D3 dispersion. The slab is W24Si60, with its lowest 48 atoms held, in a cell of 1.24 nm² by 27.5 Å, with a dipole correction. Its k-mesh is 2×2 shifted for structures and 3×3 for energies, which are extrapolated from a Gaussian smearing of 0.2 eV. Each energy had a search for lower electronic states. rev-vdW-DF2's also tested for a magnet, and the other methods have spin only where it found one. In a bond or a structure the slab's atoms are marked (s) and the layer's (l), and z is from the slab's highest atom under the layer alone. Atoms count as bonded within 1.22 times the sum of their covalent radii plus 0.1 Å, and hollows of different stacking aren't told apart. Wavenumbers are with the slab held still, so by the reduced mass the stretch of a bond to one of its atoms is too low, by up to about half where that atom is much the lighter. The layer is held still too, so the stretch of a heavy atom's bond to one of its light atoms can be several times too low. The layer's copies are spectators, and whatever the equation names is added to them. Every structure has that same count, which stay whole on the slab but are arranged anew, and its energy is taken against the layer alone, as its own search arranged it, which needn't be the lowest way. What is added can squeeze the spectators into the rest of a small cell, which can cost more than on a wide face at this coverage. Only a metal atom that is added, bare or in a complex, may bond to spectators, and not if one of its ligands is their like. Any other bond to one counts as another species, and so as another step. Whether such a layer would form, or last at a process's temperature, isn't tested here. Each reactant and product is at its lowest found, in a cell of its own with the whole layer. But SiH2I2* was sought by landing the free molecule, so a lower form may lie behind a barrier. A path may pass through such a form, and the values still count from the given one.", "the_layer_alone_in_rev-vdW-DF2": {"copies_by_their_bonds": {"C to 2 Si": 5, "C to 1 W": 3, "C to 1 Si and 1 W": 3, "C to 1 Si": 1}, "it_rebuilds_the_face": "It moves atoms of the slab by up to about 1.7 Å."}, "search": "The learned potential PET-MAD began 18 scans and 40 guesses with the bonds half made, tried tops in 96 further arrangements of the spectators, and refined the lowest. DFT tried 3 of its lowest paths, and a lower one may exist. Moves between sites, of the spectators too, are taken to be faster than the step.", "known_errors": ["Against 15 barriers of small molecules on Ru, Rh, Ir and NiAl, derived from measurements (three are those of functionals that match molecular beams, one of them RPBE), the mean absolute error was 0.41 eV (46% of the mean size) in rev-vdW-DF2, 0.50 (55%) in r²SCAN+rVV10, 0.35 (39%) in optB88-vdW and 0.16 (18%) in RPBE. On average rev-vdW-DF2 put the 7 from the gas 0.56 eV (77%) too low, the 5 splittings on the surface 0.29 eV (31%) too low and the 3 recombinations 0.28 eV (22%) too high. In rev-vdW-DF2, 29 differences between them of over 0.2 eV (0.87 on average) were 58% off, and 86% had the right sign. So rev-vdW-DF2 missed our pass mark (0.2 eV and 25%, with differences under 50% off and 85% right in sign). RPBE met it. Trends between faces are barely tested. No measured case had a halogen, a precursor or a large ligand, or was on Mo or a silicide.", "That check is of clean faces. Among spectators only two values were checked, water's binding among O on Ru and CO's barrier to burning among O on Rh (with 0.44 of a layer, against the measured 0.5), and the mean absolute error was 0.18 eV (20% of the mean size) in rev-vdW-DF2, 0.33 (37%) in r²SCAN+rVV10, 0.18 (21%) in optB88-vdW and 0.27 (30%) in RPBE. These are too few for a pass.", "A lower arrangement may exist. A fragment that is no step's reactant has seldom had such a start.", "Of 161 random states and tops on covered faces, a search twice as long from another seed found one lower by over 0.1 eV for 29 (18%), by 1.12 eV at most, and only a higher one for 25. It found one for 1 of the 2 that had none.", "In 14 random cases with no spin in the narrower cells, VASP's r²SCAN+rVV10 gave the saddles' heights over their two ends within 0.008 eV of this program's on average (1.0% of their mean size), and 0.04 eV at worst."], "outcome": "On the lowest proposed path DFT couldn't converge this step's saddle, so the barrier is only an estimate, which may be too high or too low. The top is no stationary point: DFT relaxed it with its reacting coordinates held where PET-MAD's path was highest, and with springs on any other bond within the adsorbate that was about to part. Its distances from the slab were held too, as a first relaxation slid away from that point or was otherwise unsound. ", "top_above_the_reactants_eV": {"clean": {"rev-vdW-DF2": 0.18, "r²SCAN+rVV10": 0.25, "optB88-vdW": 0.22, "RPBE": 0.28}}, "top_above_the_free_molecule_eV": {"clean": {"rev-vdW-DF2": -0.45, "r²SCAN+rVV10": -0.41, "optB88-vdW": -0.48, "RPBE": 0.46}}, "top_above_the_products_eV": {"clean": {"rev-vdW-DF2": 1.5, "r²SCAN+rVV10": 1.71, "optB88-vdW": 1.53, "RPBE": 1.55}}, "reaction_energy_eV": {"clean": {"rev-vdW-DF2": -1.31, "r²SCAN+rVV10": -1.46, "optB88-vdW": -1.31, "RPBE": -1.27}}, "in_rev-vdW-DF2": {"apart": {"SiH2I2*": "I to 1 Si", "H*": "H to 1 Si", "SiHI2*": "Si to 1 Si"}, "at_the_top": {"bonds_to_the_slab_Å": {"H3–Si(s)": [1.51]}, "own_bonds_Å": {"I1–Si2": 2.41, "Si2–H4": 1.49, "Si2–I5": 2.41}, "bader_charge_e": -0.14, "bader_charges_e": {"I1": -0.37, "Si2": 1.73, "H3": -0.59, "H4": -0.57, "I5": -0.35}, "work_function_eV": {"the_layer_alone": 6.16, "with_it": 5.41}, "moment_of_the_cell_μB": 0.45, "wavenumbers_cm-1": "44i 19 23 25 34 79 100 290 340 414 474 677 764 1988 2133", "to_the_nearest_spectators_Å": ["H3–C(l) 2.45", "H3–C(l) 2.49", "Si2–O(l) 3.18"], "structure_Å": "I1 0.00 0.00 4.17; Si2 -2.19 -0.73 3.46; H3 -1.93 1.16 1.96; H4 -3.30 0.11 3.99; I5 -2.61 -3.09 3.75; Si(s) -1.98 0.65 0.54; C(l) -0.43 1.65 0.08; C(l) -4.08 1.28 0.70; O(l) -0.80 -1.89 0.85"}}, "notes": ["SiH2I2* is bound differently on the clean face (no bond to the slab), so the two faces' values are of unlike states.", "Where a top lies below the reactants or the products, the barrier is only the rise to the higher of those.", "In RPBE the reactant lies above the free molecule at this structure, so barriers and rates from that state mean little there."], "doubts": ["Some of these results are doubtful; see the notes after them."], "notes_on_the_results": {"doubts": ["SiH2I2*, with the layer, moves an atom of the slab by about 1.66 Å, so it doesn't simply lie on the face as that was cut.", "In rev-vdW-DF2 1 of 6 starts of SiH2I2* didn't stay as they were. The lowest of those moved an atom of the surface by 2.4 Å, 0.05 eV above the given state.", "H*, with the layer, moves an atom of the slab by about 1.58 Å, so it doesn't simply lie on the face as that was cut.", "SiHI2*, with the layer, moves an atom of the slab by about 2.08 Å, so it doesn't simply lie on the face as that was cut.", "In rev-vdW-DF2 1 of 3 starts of SiHI2* didn't stay as they were. The lowest of those bonded to a spectator, or changed or pushed off one, 0.62 eV above the given state.", "In rev-vdW-DF2 2 of 5 starts of SiHI2* on the clean face didn't stay as they were. The lowest of those became SiI2* + H*, 0.41 eV below the given state, which may be short-lived.", "The top, with the layer, moves an atom of the slab by about 1.69 Å, so it doesn't simply lie on the face as that was cut.", "The top is taken against the reactant's rearranged layer too.", "The layer itself may not last. In rev-vdW-DF2 a structure of it in which one of the slab's atoms left its site lay 1.03 eV lower, and was set aside."]}, "run_times": ["a search for a fragment's layers with the learned potential PET-MAD (140 atoms): 8,206 s on 16 vCPUs (AMD EPYC).", "anneals by molecular dynamics, and relaxations with a learned potential, and not DFT (108 atoms): 87 s on one shared H100.", "relaxations with a learned potential, and not DFT (108 atoms): 2 s on one shared H100.", "rev-vdW-DF2 relaxation of a slab in our DFT code, 5 runs (108 atoms): 136 to 382 s each on 16 vCPUs (AMD EPYC, Intel Xeon).", "rev-vdW-DF2 single point on a slab in our DFT code, with a search for lower electronic states, 6 runs (108 to 113 atoms): 23 to 2,777 s each on 16 vCPUs (AMD EPYC, Intel Xeon).", "a search for a fragment's poses with the learned potential PET-MAD (89 atoms): 413 s on 16 vCPUs (AMD EPYC).", "a search for a step's saddles with the learned potential PET-MAD, 2 runs (89 to 113 atoms): 2,679 to 2,688 s each on 16 vCPUs (Intel Xeon).", "a search for a fragment's poses among spectators with the learned potential PET-MAD (113 atoms): 1,022 s on 16 vCPUs (AMD EPYC).", "rev-vdW-DF2 search for a saddle and its ends in our DFT code, with the learned potential PET-MAD choosing the steps, 2 runs (113 atoms): 2,909 to 3,204 s each on 16 vCPUs (Intel Xeon).", "r²SCAN+rVV10 single point on a slab in our DFT code, with a search for lower electronic states, 2 runs (108 atoms): 236 to 241 s each on 16 vCPUs (Intel Xeon).", "optB88-vdW single point on a slab in our DFT code, with a search for lower electronic states, 2 runs (108 atoms): 69 to 100 s each on 16 vCPUs (Intel Xeon).", "RPBE single point on a slab in our DFT code, with a search for lower electronic states, 2 runs (108 atoms): 48 to 58 s each on 16 vCPUs (AMD EPYC, Intel Xeon).", "rev-vdW-DF2 relaxation of a held top in our DFT code, with the learned potential PET-MAD choosing the steps (113 atoms): 213 s on 16 vCPUs (Intel Xeon).", "r²SCAN+rVV10 single point on a slab in our DFT code, with a search for lower electronic states (113 atoms): 800 s on 32 vCPUs (Intel Xeon).", "optB88-vdW single point on a slab in our DFT code, with a search for lower electronic states (113 atoms): 321 s on 32 vCPUs (Intel Xeon).", "RPBE single point on a slab in our DFT code, with a search for lower electronic states (113 atoms): 317 s on 32 vCPUs (Intel Xeon).", "rev-vdW-DF2 force constants of an adsorbate by finite differences in our DFT code (113 atoms): 606 s on 16 vCPUs (Intel Xeon)."]}